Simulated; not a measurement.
{"property": "how strain changes a hop's barrier", "host": "β-Si3N4", "formula": "Si3N4", "defect": "P on a site of N paired with a vacancy of N", "symbol": "P_N–v_N", "method": "Plane-wave PAW DFT, in a supercell of 168 sites with one k-point away from Γ, Gaussian smearing of 0.01 eV and no symmetry, at 0 K and without vibrations, dispersion or spin–orbit coupling. The starts are the lowest form and the highest saddle of the lowest path for long-range travel that a search with elastic bands had found in r²SCAN, without strain and with an older build. That path keeps the vacancy within 4.3 Å of the guest. r²SCAN relaxed the atoms to 0.005 eV/Å without strain, and to 0.01 at each strain of the series. The saddle, to twice those forces, came from a minimum-mode search that tested its curvature and order once but not its ends, and was mostly followed by relaxations across that mode and our own Newton steps along it. HSE06 and PBEsol each moved the atoms again, without strain. Each method has its own lattice and elastic constants, and its cutoff's middle is 570 eV in r²SCAN, 510 eV in HSE06 and 510 eV in PBEsol. Each relaxed cell was searched for lower electronic states. A strained one starts from the unstrained structure and magnetic order, so another form may come lower under strain. Dipoles come from the stress less the perfect supercell's, averaged over the defect's own symmetry. Charged formation energies have Kumagai and Oba's correction, with r²SCAN's static permittivity and its slope in the strain. Their dipoles take the band edge's own slope, in place of the program's estimated offset. A barrier is a plain difference of energies.", "known_error": "This kind missed its check against measurements. The main methods missed five measured migration volumes, all small, by 93% of their mean size on average. Only one was in a host with a gap, germanium, where r²SCAN has the right sign but over twice the size. No saddle's anisotropy was checked. A migration volume can depend on the supercell's size, mostly in oxides and Ge. In r²SCAN a larger supercell changed 13 of 77 migration volumes by over 10% and 0.5 Å³, with a median of 19% among those. Ten of them were among the 32 in oxides, and two among the five in Ge.", "definitions": "Strain and stress are positive in tension. The conventional cell's a lies along x and its b in the plane of x and y, and tensors are listed as xx, yy, zz, yz, xz and xy. The elastic dipole is minus the formation energy's slope in the strain, with the atoms' chemical potentials fixed. The relaxation volume is that energy's slope in the pressure, where 1 Å³ is 6.24 meV/GPa. It's the crystal's change of volume at a fixed number of sites. An atom's listed neighbours are only its nearest, and may leave out bonds that are over about a tenth longer. So these volumes and the series leave out the new site that a vacancy's atom may take elsewhere, which its formation volume and enthalpy would include. A charged defect's values depend on where its electrons go, and have the Fermi level tied to the valence band's top unless they name the conduction band. Where a strain splits either edge, dipoles and slopes take its mean. The barrier is the saddle's energy over the lowest form's, which needn't lie beside it, and leaves out the defect's formation. The migration dipole is the saddle's less the mean over the lowest form's orientations, and a positive migration volume means that pressure raises the barrier. Under biaxial strain the crystal is a film on the named plane with a free face, and under uniaxial stress a bar along the named direction with free sides, both by linear elasticity. Slopes are for the printed orientation under each equivalent plane or direction. The series takes at each sign the one that lowers the energy most, as if the defect could turn, and does so for the form and the saddle separately, so it gives the easiest copy of this hop, which needn't be enough for long-range travel. The barrier's slopes hold only while a strain splits the lowest form's orientations by less than kT.", "notes": ["Another saddle on the path lay within 0.15 eV of this one, and could become the highest under strain.", "This charge needn't be the stable one at a given Fermi level.", "Without strain, one such path runs only along one line, or any equivalent one, and the search found none as low that spreads further."], "host_crystal": {"space_group": "P6_3/m", "a_b_c_Å": {"r²SCAN": [7.605, 7.605, 2.906], "HSE06": [7.598, 7.598, 2.903], "PBEsol": [7.624, 7.624, 2.91]}, "volume_per_atom_Å3": {"r²SCAN": 10.4, "HSE06": 10.36, "PBEsol": 10.46}, "bulk_modulus_GPa": {"r²SCAN": 254, "HSE06": 257, "PBEsol": 241}, "elastic_constants_in_r²SCAN_GPa": {"C11": 436, "C12": 197, "C13": 113, "C33": 569, "C44": 109, "C66": 120}, "band_gap_eV": {"r²SCAN": 4.99, "HSE06": 5.78, "PBEsol": 4.18}, "gap_under_pressure_meV_per_GPa": {"r²SCAN": 14.4, "HSE06": 13.8, "PBEsol": 13.3}}, "lowest_form": {"charge": 1, "net_spin_μB": 0, "structure_in_r²SCAN": {"point_group_within_0.1_Å": "m", "in_words": "One P has 3 Si at 2.14 to 2.18 Å and 1 Si at 2.46 Å, and lies 0.74 Å from a site of N, which in the perfect crystal has 3 neighbours at a mean 1.74 Å. A site of N, which in the perfect crystal has 3 neighbours at a mean 1.73 Å, is empty, with 1 Si at 1.47 Å, 1 Si at 1.76 Å and 1 Si at 2.11 Å from its middle. The host's other largest moves are Si by 0.68 Å, Si by 0.40 Å, N by 0.31 Å and N by 0.31 Å.", "nearest_atoms_Å": ["P 0.69 -0.84 0.00", "Si -1.42 -0.44 0.00", "Si -2.14 1.84 0.00", "Si 1.30 1.53 0.00", "Si 1.59 -2.00 1.61", "Si 1.59 -2.00 -1.61", "N 1.97 1.26 1.55", "N 1.97 1.26 -1.55"]}, "Bader_charges_and_volumes_in_r²SCAN": "P -2.02 e and 23.8 Å³; the perfect host's N -2.41 e and 15.9 Å³; the perfect host's Si +3.22 e and 3.1 Å³", "elastic_dipole_eV": {"r²SCAN": [27.9, -3.1, 16.3, 0.0, 0.0, -1.0], "HSE06": [27.4, -3.4, 15.7, 0.0, 0.0, -0.8], "PBEsol": [23.9, -2.5, 14.0, 0.0, 0.0, -1.1]}, "relaxation_volume_Å3": {"r²SCAN": 8.6, "HSE06": 8.2, "PBEsol": 7.8}, "relaxation_volume_with_the_Fermi_level_at_the_conduction_band_Å3": {"r²SCAN": 10.9, "HSE06": 10.4, "PBEsol": 9.9}}, "saddle": {"charge": 1, "net_spin_μB": 0, "structure_in_r²SCAN": {"point_group_within_0.1_Å": "1", "in_words": "One P has 1 N at 1.85 Å and 3 Si at 2.17 to 2.21 Å, and lies 0.62 Å from a site of N, which in the perfect crystal has 3 neighbours at a mean 1.73 Å. One N lies between the sites, with 2 Si at 1.65 to 1.66 Å. A site of N, which in the perfect crystal has 3 neighbours at a mean 1.74 Å, is empty, with 1 Si at 1.26 Å and 2 Si at 1.75 to 1.86 Å from its middle. A site of N, which in the perfect crystal has 3 neighbours at a mean 1.74 Å, is empty, with 2 Si at 1.53 to 1.64 Å and 1 Si at 2.33 Å from its middle. The host's other largest moves are Si by 0.73 Å, N by 0.45 Å, Si by 0.34 Å and Si by 0.34 Å.", "nearest_atoms_Å": ["P -0.35 1.87 0.00", "N 0.66 -1.21 -0.22", "Si -0.05 0.01 -1.08", "Si -0.67 0.01 2.18", "Si -2.66 -1.20 0.94", "Si 1.84 -1.06 0.94", "Si 1.78 -0.83 -2.15", "N -0.36 1.95 1.84", "Si -2.01 3.19 -0.61", "Si 1.54 2.85 -0.58"]}, "elastic_dipole_eV": {"r²SCAN": [11.8, 19.0, 19.6, -3.4, -1.3, -9.1], "HSE06": [11.5, 18.9, 18.9, -3.3, -1.3, -9.0], "PBEsol": [9.8, 16.6, 17.2, -2.8, -0.9, -8.2]}, "relaxation_volume_Å3": {"r²SCAN": 10.6, "HSE06": 10.2, "PBEsol": 9.6}, "relaxation_volume_with_the_Fermi_level_at_the_conduction_band_Å3": {"r²SCAN": 12.9, "HSE06": 12.4, "PBEsol": 11.7}}, "hop": {"largest_moves_between_its_ends": "N by (0.9, 0.3, -1.1) Å", "barrier_eV": {"r²SCAN": 4.87, "HSE06": 4.91, "PBEsol": 4.47}, "migration_dipole_eV": {"r²SCAN": [-0.6, 6.6, 3.3, -3.4, -1.3, -9.1], "HSE06": [-0.4, 7.0, 3.2, -3.3, -1.3, -9.0], "PBEsol": [-0.9, 5.9, 3.3, -2.8, -0.9, -8.2]}, "migration_volume_Å3": {"r²SCAN": 2.0, "HSE06": 2.0, "PBEsol": 1.8}, "slopes_of_the_barrier": {"meV_per_%_of_biaxial_strain": {"(0 0 1)": {"r²SCAN": -47, "HSE06": -52, "PBEsol": -36}}, "meV_per_%_of_strain_under_uniaxial_stress": {"[1 0 0]": {"r²SCAN": 38, "HSE06": 38, "PBEsol": 38}, "[1 1 0]": {"r²SCAN": 73, "HSE06": 69, "PBEsol": 68}, "[0 1 0]": {"r²SCAN": -151, "HSE06": -152, "PBEsol": -137}}}, "classical_rates_with_an_assumed_prefactor_of_1e13_per_s": {"at_400_°C": {"log10_of_hops_per_s": {"r²SCAN": -23.5, "HSE06": -23.7, "PBEsol": -20.5}, "factor_at_1_GPa_of_pressure": {"r²SCAN": 0.81, "HSE06": 0.81, "PBEsol": 0.82}, "range_of_the_methods_in_decades": 3.3}, "at_1000_°C": {"log10_of_hops_per_s": {"r²SCAN": -6.3, "HSE06": -6.4, "PBEsol": -4.7}, "factor_at_1_GPa_of_pressure": {"r²SCAN": 0.89, "HSE06": 0.89, "PBEsol": 0.9}, "range_of_the_methods_in_decades": 1.7}}}, "agreement_of_the_methods": "Each of the defect's volumes and slopes has 3 methods. Of the 9 that aren't close to zero, they agree on every sign, and their range is a median 9% of the largest size.", "series_in_r²SCAN": {"hydrostatic_pressure": {"volume_change_%": [-1.5, 0.0, 1.5], "pressure_GPa": [3.93, 0.0, -3.69], "lowest_form": {"mean_distance_from_P_to_its_3_nearest_Si_Å": [2.158, 2.167, 2.175], "mean_distance_from_an_empty_site_of_N_to_its_neighbours_Å": [1.763, 1.781, 1.8]}, "saddle": {"mean_distance_from_P_to_its_1_nearest_N_Å": [1.843, 1.85, 1.857], "mean_distance_from_an_empty_site_of_N_to_its_neighbours_less_any_that_has_left_its_site_Å": [1.711, 1.728, 1.744]}, "barrier_eV": [4.916, 4.874, 4.823]}, "biaxial_strain_on_(0 0 1)": {"strain_%": [-2.0, -1.0, 0.0, 1.0, 2.0], "stress_GPa": [-12.22, -6.0, 0.0, 5.76, 11.26], "volume_change_per_unit_strain": 1.6, "lowest_form": {"mean_distance_from_P_to_its_3_nearest_Si_Å": [2.146, 2.157, 2.167, 2.176, 2.181], "mean_distance_from_an_empty_site_of_N_to_its_neighbours_Å": [1.718, 1.749, 1.781, 1.815, 1.856]}, "saddle": {"mean_distance_from_P_to_its_1_nearest_N_Å": [1.858, 1.854, 1.85, 1.846, 1.843], "mean_distance_from_an_empty_site_of_N_to_its_neighbours_less_any_that_has_left_its_site_Å": [1.711, 1.719, 1.728, 1.736, 1.746]}, "barrier_eV": [4.934, 4.913, 4.874, 4.82, 4.753]}, "uniaxial_stress_along_[1 0 0]_unless_another_is_named": {"strain_%": [-1.0, 0.0, 1.0], "stress_GPa": [-3.38, 0.0, 3.43], "volume_change_per_unit_strain": 0.46, "lowest_form": {"direction": ["[1 1 0]", null, "[1 0 0]"], "mean_distance_from_P_to_its_3_nearest_Si_Å": [2.167, 2.167, 2.175], "mean_distance_from_an_empty_site_of_N_to_its_neighbours_Å": [1.771, 1.781, 1.797]}, "saddle": {"direction": ["[1 1 0]", null, "[0 1 0]"], "mean_distance_from_P_to_its_1_nearest_N_Å": [1.85, 1.85, 1.846], "mean_distance_from_an_empty_site_of_N_to_its_neighbours_less_any_that_has_left_its_site_Å": [1.724, 1.728, 1.725]}, "barrier_eV": [4.921, 4.874, 4.954]}}, "run_times": ["r²SCAN relaxation and search for lower states of the perfect supercell, in the DFT code (168 atoms): 95 s on 8 vCPUs (AMD EPYC).", "r²SCAN relaxation and search for lower states, in the DFT code (167 atoms): 147 s on 8 vCPUs (AMD EPYC).", "r²SCAN relaxations and searches for lower states under strain of the perfect supercell, in the DFT code, 5 runs (168 atoms): 158 to 314 s each on 8 vCPUs (AMD EPYC).", "r²SCAN relaxations and searches for lower states under strain, in the DFT code (167 atoms): 907 s on 8 vCPUs (AMD EPYC).", "r²SCAN saddle search and search for lower states, in the DFT code (167 atoms): 925 s on 8 vCPUs (AMD EPYC).", "r²SCAN saddle searches and searches for lower states under strain, in the DFT code (167 atoms): 2,067 s on 8 vCPUs (AMD EPYC).", "HSE06 relaxation and search for lower states of the perfect supercell, in the DFT code (168 atoms): 25 s on one H200.", "HSE06 relaxation and search for lower states, in the DFT code (167 atoms): 23 s on one H200.", "HSE06 saddle search and search for lower states, in the DFT code (167 atoms): 29 s on one H200.", "PBEsol relaxation and search for lower states of the perfect supercell, in the DFT code (168 atoms): 61 s on 8 vCPUs (AMD EPYC).", "PBEsol relaxation and search for lower states, in the DFT code (167 atoms): 90 s on 8 vCPUs (AMD EPYC).", "PBEsol saddle search and search for lower states, in the DFT code (167 atoms): 84 s on 8 vCPUs (AMD EPYC)."]}